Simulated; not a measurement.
{"formula": "RbHgSnTe3", "space_group": "Cmcm", "property": "relaxed structure and formation energy", "method": {"name": "r²SCAN+rVV10", "program": "dft"}, "notes": ["A learned potential took the relaxation's first steps, and DFT finished it. No distortion of lower symmetry was looked for, except any that an order of spins or orbitals brings, so the crystal may be unstable against one.", "The values with spin–orbit coupling rest on a further run, with no atom moved. All the others leave it out.", "The hull is built from a list of measured and predicted phases of these elements, in the same method. Most of those were relaxed by a learned potential and then loosely by DFT, which in a few left the potential's cell as it was.", "The states at the Fermi level are averaged over about 0.1 eV.", "A label such as Te1 counts that element's sites, in the structure's order.", "Our list of phases has no other structure of this formula, so none was compared."], "structure": {"cell": {"a": 4.475, "b": 15.608, "c": 11.797}, "sites": [["Rb", "4c", 0, 0.2538, 0.25], ["Hg", "4c", 0, 0.5598, 0.25], ["Sn", "4a", 0, 0, 0], ["Te", "4c", 0, 0.9428, 0.25], ["Te", "8f", 0, 0.3655, 0.536]], "relaxed_in": "r²SCAN+rVV10", "before_relaxation": {"source": "a calculated one from the Open Quantum Materials Database", "space_group": "Cmcm", "cell": {"a": 4.523, "b": 15.943, "c": 11.952}, "sites": [["Rb", "4c", 0, 0.2526, 0.25], ["Hg", "4c", 0, 0.5566, 0.25], ["Sn", "4a", 0, 0, 0], ["Te", "4c", 0, 0.9413, 0.25], ["Te", "8f", 0, 0.3673, 0.5363]]}}, "values": {"formation_energy_eV_per_atom": -0.494, "energy_above_hull_meV_per_atom": 50, "cohesive_energy_eV_per_atom": 2.59, "band_gap_eV": 0.0, "states_at_fermi_level_per_eV_per_atom": 0.4, "unenhanced_sommerfeld_coefficient_mJ_per_K2_per_mol_of_atoms": 0.94, "density_g_per_cm3": 6.35, "volume_Å3_per_atom": 34.33, "magnetic_order": "none", "formation_energy_with_spin_orbit_eV_per_atom": -0.498, "band_gap_with_spin_orbit_eV": 0.0, "states_at_fermi_level_with_spin_orbit_per_eV_per_atom": 0.42, "dimensions_of_bonding": 3, "is_polar": false, "nearest_neighbours_Å": {"Hg–Te": 2.78, "Sn–Te": 3.08, "Rb–Te": 3.7}, "neighbours": {"Rb": "8 Te (2 at 3.70, 2 at 3.80 and 4 at 3.85 Å) and 2 Hg at 3.77 Å", "Hg": "4 Te (2 at 2.78 and 2 at 2.89 Å) [HgTe₄ tetrahedron, angles 102 to 130°]", "Sn": "6 Te (2 at 3.08 and 4 at 3.10 Å) [SnTe₆ octahedron, angles 86 to 94°]", "Te1": "2 Hg at 2.89 Å, 2 Sn at 3.08 Å and 2 Rb at 3.70 Å", "Te2": "1 Hg at 2.78 Å, 2 Sn at 3.10 Å and 3 Rb (1 at 3.80 and 2 at 3.85 Å)"}, "shortest_distances_of_other_pairs_Å": {"Hg–Sn": 3.82}, "lowest_mixture_of_other_formulas": [{"formula": "Rb2HgSnTe4", "space_group": "I-42m", "share_of_atoms": 0.667, "formation_energy_eV_per_atom": -0.705, "structure_is_from": "the Materials Project"}, {"formula": "HgTe", "space_group": "F-43m", "share_of_atoms": 0.167, "formation_energy_eV_per_atom": -0.161, "structure_is_from": "the Materials Project"}, {"formula": "SnTe", "space_group": "Fm-3m", "share_of_atoms": 0.167, "formation_energy_eV_per_atom": -0.283, "structure_is_from": "the Materials Project"}], "energy_above_that_mixture_meV_per_atom": 50}, "notes_on_the_results": {"notes": ["Through its 4 Te, Hg shares edges with 4 Sn, and corners with 2 Hg (Hg–Te–Hg 102°). Through its 6 Te, Sn shares edges with 4 Hg and 2 Sn, and corners with 2 Sn (Sn–Te–Sn 146°). That count leaves out Rb.", "The formation energy is relative to bcc Rb, solid Hg, grey Sn and trigonal Te.", "No lower state came from starting with parallel spins. The first, coarse run had moments, which died in the relaxation."], "on_the_method": {"known_error": "On compounds with a large volume per atom in our tests, it missed measured formation enthalpies by 0.06 eV per atom and volumes by 1.7% on average. Its competing phases and elements may have used any of our builds. Put on one zero, their energies agreed within 0.13 meV per atom in nine of ten, but about one magnetic run in fifty ended in another state."}}, "run_times": {"relaxation_and_ground_state": ["The learned potential PET-MAD, first guess at the structure, which DFT may not use (12 atoms): 13 s on 4 vCPUs (AMD EPYC).", "r²SCAN+rVV10 single point, 2 runs (12 atoms): 24 s (96 k-points, light settings) and 30 s (24 k-points, spin-polarised) on 4 vCPUs (Intel Xeon).", "r²SCAN+rVV10 single point, 3 runs (12 atoms): from 11 s to 17 s (both of those: 96 k-points, spin-polarised, light settings) on 16 vCPUs (Intel Xeon), summing to 44 s.", "r²SCAN+rVV10 relaxation, 2 runs (12 atoms, 96 k-points, spin-polarised, 8 steps): 50 to 57 s each on 16 vCPUs (Intel Xeon).", "r²SCAN+rVV10 single point with band energies (12 atoms, 120 k-points, bands at 131 k-points): 23 s on 16 vCPUs (Intel Xeon).", "r²SCAN+rVV10 single point with density of states (12 atoms, 81 k-points, 648-point k-mesh for the density of states): 16 s on 16 vCPUs (Intel Xeon).", "r²SCAN+rVV10+SOC single point with density of states (12 atoms, 81 k-points, 648-point k-mesh for the density of states): 75 s on 16 vCPUs (Intel Xeon).", "Together these used 75 vCPU-minutes."]}}